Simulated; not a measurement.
{"formula": "PbOsF6", "space_group": "P-1", "property": "refractive index and optical absorption", "method": {"name": "r²SCAN by independent particles, moved to HSE06's gap, without excitons, local fields, phonons or spin–orbit coupling", "program": "dft", "known_error": "We have no test on magnets, and in our tests on 54 other crystals with direct gaps over 1.2 eV, it missed the refractive index measured below the gap by 3% on average."}, "notes": ["Spin–orbit coupling, which is left out, may change the gap and this spectrum.", "The onsets share the error of HSE06's gap. In our one test on a magnet of a 4d or 5d metal HSE06's gap was about 2 eV wider than the measured one, and in 44 magnetic insulators of 3d metals it missed by 0.7 eV on average.", "The remaining notes are on the crystal's structure and ground state.", "The magnetic orders were compared without spin–orbit coupling, which is strong on Os, and can change which is lowest.", "r²SCAN can choose the wrong magnetic order, or give one to a crystal that really has none."], "caution": "Some of these results are doubtful; see the notes after them.", "values": {"refractive_index_at_long_wavelengths": 1.71, "electronic_permittivity": 2.92, "refractive_index_at_589_nm": 1.76, "refractive_index_at_589_nm_by_polarisation": {"at 27° from a": 1.7, "at 17° from c": 1.76, "at 15° from b": 1.81}, "birefringence_at_long_wavelengths": 0.071, "birefringence_at_589_nm": 0.112, "abbe_number": null, "onset_of_direct_absorption_at_1_per_μm_eV": 2.37, "onset_above_band_gap_eV": 0.07, "onset_of_direct_absorption_at_10_per_μm_eV": 5.76, "direct_absorption_at_589_nm_per_μm": 0, "efficiency_of_an_ideal_solar_cell_0.5_μm_thick_by_direct_absorption_percent": 6.6}, "structure": {"cell": {"a": 4.661, "b": 5.591, "c": 5.705, "alpha": 96.56, "beta": 106.9, "gamma": 113.24}, "sites": [["Pb", "1a", 0, 0, 0], ["Os", "1g", 0, 0.5, 0.5], ["F", "2i", 0.1011, 0.2573, 0.6796], ["F", "2i", 0.2348, 0.4641, 0.2739], ["F", "2i", 0.3664, 0.8243, 0.7654]], "relaxed_in": "r²SCAN", "starting_structure": "a calculated one, made by putting other elements into a structure from the Materials Project or the Crystallography Open Database and relaxing it with the learned potential PET-OMat"}, "ground_state": {"method": "r²SCAN", "program": "dft", "energy_above_hull_meV_per_atom": 76, "magnetic_order": "antiferromagnetic", "kind_of_order_is_decided_in_this_method": false}, "notes_on_the_results": {"notes": ["Every transition is moved up by 1.47 eV, which makes the least direct gap 2.30 eV, as in HSE06. That is also its band gap.", "The transition across r²SCAN's least direct gap is forbidden or nearly so: its Kane energy 2|p|²/m is under 0.01 eV. No transition at that point up to 3.0 eV higher has a mean Kane energy of 1 eV.", "Some polarisation reaches 1 per μm at 2.33 eV, and each has done so by 3.05 eV. But they don't all reach it at once until 3.68 eV.", "Up to 9 eV, the mean ε₂, smoothed by 0.1 eV, has 5 peaks, of which the lowest in energy and the most prominent are 0.36 at 2.4 eV, 0.20 at 3.0 eV, 1.1 at 6.0 eV and 2.3 at 7.3 eV.", "The mean index doesn't rise from 656 nm to 486, where it is 1.74 and 1.63, so it has no Abbe number.", "Sunlight (AM1.5G) offers 9.0 mA/cm² above the band gap of 2.30 eV, of which a film 500 nm thick on a mirror, with no reflection at its front, absorbs 3.6. With only the radiative loss of a perfect absorber with that gap, a film's efficiency would be 6.6%. That is as uncertain as the absorption near the edge.", "The shift exceeds the gap that it corrects, so the strength of the absorption near the edge is uncertain. Where that absorption is strong, the index is uncertain too, even at long wavelengths. In a magnet one shift for all transitions is crude, and those within an ion's own shell, which colour many such crystals, are missing. With Pb, spin–orbit coupling could lower the edge by anything from almost nothing to about 1.2 eV, and no value from this spectrum is corrected for that. If p, d or f levels of Pb and Os form a band edge, spin–orbit coupling mixes them, which can brighten a weak or forbidden transition, though not one that parity forbids, and can shrink the spread between polarisations.", "The remaining notes are on the crystal's structure and ground state.", "The crystal's relaxation began in space group R-3 with 8 atoms in the primitive cell, and didn't keep that symmetry.", "The magnetic order is undecided, since the lowest states are too close to rank with confidence.", "Without a U, the gap in r²SCAN of a compound with moments on an open d shell can be several times too narrow."]}, "run_times": {"this_property": ["HSE06 single point with band energies (16 atoms, 40 k-points, bands at 5 k-points, spin-polarised): 80 s on 16 vCPUs (Intel Xeon).", "r²SCAN single point with independent-particle optics (16 atoms, 168 k-points, 135 bands, k·p interpolation between the k-points, spin-polarised): 41 s on 16 vCPUs (AMD EPYC).", "r²SCAN single point with independent-particle optics (16 atoms, 168 k-points, 1 k-point for the optics, 32 empty bands, spin-polarised): 54 s on 16 vCPUs (Intel Xeon).", "Together these used 47 vCPU-minutes."]}}